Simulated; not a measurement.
{"formula": "Ta7Fe6", "space_group": "R-3m", "property": "magnetic ground state among collinear orders", "method": {"name": "r²SCAN", "program": "dft", "known_error": "On metals of V to Ni other than oxides and halides in our tests, it told rightly whether a magnet has a net moment or is an antiferromagnet in 82 of 96, made strong magnets' net moments 14% too large on average, and gave moments to 13 of 22 that have no magnetic order. Its competing phases and elements may have used one too. Put on one zero, their energies agreed within 0.13 meV per atom in nine of ten, but about one magnetic run in fifty ended in another state."}, "notes": ["The moments are spins alone, and a site's is that within a sphere whose radius is about 0.4 of its atom's shortest bond.", "A label such as Ta3 counts that element's sites, in the structure's order.", "The values with spin–orbit coupling rest on a further run, with no atom moved and the spins started along c. All the others leave it out.", "r²SCAN can give a metal moments that are too large, or that the real one lacks, and can choose the wrong order."], "caution": "Some of these results are doubtful; see the notes after them.", "structure": {"cell": {"a": 4.928, "c": 27.499}, "sites": [["Ta", "3a", 0, 0, 0], ["Ta", "6c", 0, 0, 0.1667], ["Ta", "6c", 0, 0, 0.3491], ["Ta", "6c", 0, 0, 0.4526], ["Fe", "18h", 0.1642, 0.8358, 0.7443]], "relaxed_in": "r²SCAN", "starting_structure": "a calculated one from the Materials Project"}, "values": {"magnetic_order": "antiferromagnetic", "kind_of_order_is_decided_in_this_method": true, "net_moment_μB_per_formula_unit": 0.0, "site_moments_μB": {"Ta3": [0.08, -0.08], "Ta4": [0.13, -0.13], "Fe": [2.29, -2.29]}, "with_spin_orbit": {"sizes_of_spin_moments_μB": {"Fe": 2.29}}, "without_it_on_the_same_k_points": {"sizes_of_spin_moments_μB": {"Fe": 2.3}}, "list_of_orders": [{"order": "the ground state's order (spins opposed in none of the Fe–Fe pairs at 2.41 Å, all at 4.48 Å, all at 4.90 Å and none at 4.94 Å)", "energy_meV_per_magnetic_atom": -39}, {"order": "spins opposed in none of the Fe–Fe pairs at 2.41 Å, all at 4.48 Å, none at 4.90 Å and none at 4.94 Å", "energy_meV_per_magnetic_atom": -28}, {"order": "spins opposed in none of the Fe–Fe pairs at 2.41 Å, none at 4.48 Å, all at 4.90 Å and none at 4.94 Å", "energy_meV_per_magnetic_atom": -7.6}, {"order": "parallel spins", "energy_meV_per_magnetic_atom": 0}]}, "ground_state": {"method": "r²SCAN", "program": "dft", "energy_above_hull_meV_per_atom": 0}, "notes_on_the_results": {"notes": ["By their coarse meshes of k-points, the list's energies can be several meV off.", "Spins are parallel out to 4.27 Å, and opposed in all of the Fe–Fe pairs at 4.50 Å and in all at 4.90 Å. The spins form alternating (001) layers, 4.3 to 4.9 Å apart.", "This is the lowest state found from 19 collinear starts. The list's distances and energies, per Fe, are from rougher runs with fewer k-points, on the structure relaxed from parallel spins. With the two compared states relaxed and with the full k-points, this state lies 43 meV per Fe below parallel spins. The list leaves out further states, from +69 up."]}}